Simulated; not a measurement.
{"material": "amorphous SiO₂/largely crystalline HfO₂ with an oxide layer of 75% Be and 25% Y", "family": "dipole layers between amorphous silica and largely crystalline hafnia", "design": {"dopant": "Be", "codopant": "Y", "share": 25}, "added_cations_1e14_per_cm2": {"Be": 5.44, "Y": 1.81}, "method": "Learned potentials made this structure. NEP89 quenched the two films, and PET-MAD relaxed them, and then, with every mass set to 25 u, melted the middle of the stack at 5000 K, held it at 3200 K for 4.5 ps, cooled it to 1400 K in 9 ps and then to 100 K, and relaxed it. r²SCAN at 500 eV (PAW, Γ point, dipole correction) then relaxed it for up to 12 steps, towards 0.12 eV/Å. Atoms tagged 0 stayed where the potentials put them, and those tagged 2 moved as one body. The undoped stacks' and crystalline oxides' values were calculated beforehand in the DFT code, with the same PAW files. A threshold shift is the vacuum step of a blank, which is the same stack with a layer of HfO₂, less this stack's.", "check_against_measurements": "This method missed its check: for six elements, differences between mean shifts were 0.32 V off, where 0.25 was allowed and predicting no change gives 0.44. That supports a large change's direction, and not its size. The other quantities are unchecked. No measured shift was compared for Be. Measured with Y alone, in other stacks: −0.14 V for 0.1 nm of its oxide, and −0.22 V for 0.7 nm (Zheng et al., IEEE Transactions on Electron Devices, 2022).", "limits": "There is no silicon channel, gate metal or fixed charge, and the layer was put at the interface by hand. The potentials have no explicit long-range electrostatics. PET-MAD's energies favour large dipoles more than r²SCAN's do, so it probably exaggerates differences between layers. The slab's free faces can set its gap. The melt's height is fixed by an assumed volume for each oxide, which the added thickness mostly repeats.", "note": "This is one small glass. Its step scatters from glass to glass by 0.6 to 1.2 V, depending on the layer, so only the mean of many is a prediction. A state's shares are as the DFT code divides it among the atoms, and another division would give other shares.", "zero_of_the_shifts": "The blank only adds HfO₂ to HfO₂, which should shift nothing, yet its vacuum step lies 0.26 ± 0.05 V from that of the stack with no layer, for an unknown cause. So the zero of these shifts is unsure by about that much, and those from the blank were mostly more negative than the measured ones. This layer's mean shift is negative from the blank and positive from the stack with no layer, so the calculation doesn't show which way it moves a threshold.", "threshold_shift_of_all_cells_V": {"mean": -0.084, "standard_error": 0.073, "cells": 128, "mean_from_the_stack_with_no_layer": 0.18}, "r2SCAN": {"vacuum_step_hafnia_less_silica_eV": 0.693, "slab_gap_eV": 3.415, "highest_filled_state_shares": {"Si": 0.0, "O": 0.95, "Hf": 0.05, "Y": 0.0, "Be": 0.0}, "lowest_empty_state_shares": {"Si": 0.19, "O": 0.62, "Hf": 0.02, "Y": 0.15, "Be": 0.03}, "threshold_shift_V": -2.172, "largest_force_left_eV_per_angstrom": 0.11, "dopants": {"Be": {"effective_coordination_number": 3.04, "oxygen_bond_angstrom": 1.559, "share_of_its_oxygens_on_Si": 0.67, "share_of_its_oxygens_on_Hf": 0.44}, "Y": {"effective_coordination_number": 5.66, "oxygen_bond_angstrom": 2.314, "share_of_its_oxygens_on_Si": 0.5, "share_of_its_oxygens_on_Hf": 0.5}}, "Si_O_Si_bridges": 40, "oxygens_on_one_Si": 16, "O_O_bonds": 0}, "structure_from_the_learned_potentials": {"cell_angstrom": [10.5, 10.5, 28.0], "elements": "Si O Si O O O O O O Si O O Si O O O Si O O O Si O O O Si O O O O O Si O Si Si Si Si Si Si O O O O O Si Si O O O Si O O Si O Si Si O O Si O Si O O O O Si O O O O O Si O O Hf O O O O O O O O Hf Hf O Hf O O Hf O O O O O O O O O Hf Hf Hf Hf Hf Hf Hf O Hf O O O O O Hf Hf Hf Hf O O O Hf O O O Hf O O O Hf O O O O O Hf Hf O O O O Hf O Hf O O Y O O O O Be Be O O Be O Be O Y O Be Be", "tags": "00101001100001000111111100000101000011100011011011010110011001000110111021122122111211212121211222121211122111121121221122221122221212211212122111111111111111111", "positions_angstrom": [[4.132, 8.754, 5.917], [2.688, 8.373, 5.216], [10.237, 7.982, 12.604], [7.721, 10.191, 6.279], [3.776, 9.117, 12.464], [3.812, 10.216, 6.525], [1.936, 1.716, 6.036], [3.984, 3.77, 10.171], [10.129, 6.471, 11.762], [5.612, 3.394, 6.629], [0.353, 2.418, 8.126], [10.269, 0.332, 6.632], [8.254, 7.881, 8.453], [9.108, 2.89, 10.29], [8.756, 3.938, 7.888], [3.432, 5.638, 8.336], [9.342, 2.672, 8.719], [10.098, 7.702, 14.182], [7.19, 5.665, 12.722], [4.972, 0.917, 10.271], [0.963, 5.661, 11.292], [6.26, 5.403, 9.841], [7.674, 0.8, 11.057], [1.337, 6.018, 9.765], [0.407, 1.832, 6.587], [3.043, 1.366, 8.305], [9.001, 9.326, 8.436], [4.945, 4.82, 6.206], [0.233, 7.231, 5.537], [1.197, 8.567, 11.999], [9.237, 6.753, 5.976], [3.155, 7.774, 10.15], [8.638, 3.799, 6.261], [2.546, 6.866, 8.961], [3.883, 5.871, 6.781], [1.753, 7.31, 6.063], [7.895, 4.78, 13.967], [6.206, 1.532, 11.214], [5.778, 1.516, 12.742], [9.83, 2.774, 5.76], [2.514, 5.866, 5.885], [5.71, 3.415, 8.234], [0.63, 4.069, 11.524], [10.414, 3.312, 12.841], [7.04, 8.724, 6.059], [3.307, 3.631, 12.661], [0.903, 3.261, 14.064], [8.46, 1.379, 8.241], [5.486, 4.017, 9.719], [10.35, 0.57, 10.361], [4.424, 7.41, 6.805], [5.971, 6.828, 12.757], [5.634, 8.903, 5.255], [3.409, 5.251, 12.95], [9.196, 1.361, 11.112], [9.16, 6.843, 7.598], [8.917, 5.226, 5.548], [3.418, 1.004, 9.84], [8.146, 7.368, 9.967], [3.354, 1.25, 6.737], [6.888, 8.104, 7.581], [6.467, 8.012, 11.851], [7.098, 3.296, 5.964], [4.581, 2.198, 6.225], [8.854, 0.055, 7.391], [2.486, 10.159, 10.319], [6.454, 3.072, 10.721], [1.863, 7.658, 7.682], [3.357, 5.204, 14.559], [2.15, 6.02, 12.309], [2.682, 8.798, 11.351], [8.114, 7.74, 5.313], [9.199, 1.672, 22.73], [4.045, 9.754, 14.405], [0.426, 6.398, 17.401], [6.39, 1.67, 22.78], [9.2, 5.175, 22.728], [7.987, 8.609, 19.046], [1.46, 3.421, 20.969], [3.955, 8.671, 22.731], [5.654, 9.623, 15.605], [7.689, 2.933, 17.18], [4.444, 6.567, 15.714], [10.494, 10.419, 22.357], [4.779, 4.772, 16.748], [5.809, 3.195, 16.522], [3.95, 1.677, 22.726], [5.659, 7.089, 17.249], [7.828, 1.672, 21.257], [7.946, 1.61, 19.225], [3.991, 6.92, 20.772], [4.834, 2.37, 14.98], [9.206, 8.673, 22.731], [2.926, 0.094, 17.069], [2.861, 8.698, 19.048], [3.947, 5.175, 22.732], [6.389, 5.17, 22.782], [3.985, 3.428, 20.771], [6.805, 8.859, 17.074], [5.244, 6.921, 22.357], [9.403, 10.347, 18.61], [2.579, 5.173, 21.255], [9.103, 3.302, 18.658], [9.301, 7.058, 18.499], [4.213, 7.263, 18.747], [6.71, 3.422, 20.968], [10.497, 6.922, 22.353], [5.349, 9.091, 18.582], [7.83, 0.102, 17.278], [2.705, 1.59, 19.145], [5.521, 1.596, 17.809], [9.236, 3.42, 20.774], [1.872, 5.011, 17.493], [2.81, 2.696, 14.571], [7.827, 5.172, 21.257], [4.165, 0.237, 18.595], [9.239, 10.42, 20.773], [1.141, 5.172, 22.778], [6.833, 3.639, 14.454], [1.412, 1.65, 17.638], [1.14, 1.67, 22.784], [6.396, 8.673, 22.783], [6.714, 10.421, 20.965], [5.24, 3.422, 22.355], [4.682, 5.951, 12.277], [5.736, 7.142, 14.308], [6.715, 6.923, 20.97], [5.247, 10.42, 22.355], [1.463, 10.422, 20.969], [3.99, 10.418, 20.774], [0.043, 8.651, 18.733], [9.24, 6.923, 20.771], [9.009, 4.131, 12.95], [2.582, 8.673, 21.257], [2.576, 1.672, 21.258], [9.042, 8.847, 12.013], [2.784, 5.314, 19.149], [1.466, 6.923, 20.963], [0.302, 0.071, 17.019], [10.49, 3.42, 22.357], [0.377, 3.657, 17.761], [7.832, 8.672, 21.258], [1.147, 8.67, 22.78], [2.767, 0.787, 14.282], [8.123, 5.203, 10.732], [3.002, 6.81, 17.163], [2.379, 1.892, 10.787], [10.402, 1.597, 18.975], [8.539, 7.744, 16.626], [7.174, 1.42, 17.885], [7.849, 8.282, 11.282], [3.16, 8.243, 15.186], [8.492, 5.675, 15.094], [3.081, 3.211, 11.194], [9.851, 1.813, 12.52], [5.889, 2.499, 13.868], [2.446, 3.116, 16.485], [1.576, 8.698, 17.107], [8.444, 5.206, 19.013], [9.11, 7.084, 15.265], [1.287, 0.717, 10.676]]}, "structure_after_r2SCAN": {"cell_angstrom": [10.5, 10.5, 28.0], "elements": "Si O Si O O O O O O Si O O Si O O O Si O O O Si O O O Si O O O O O Si O Si Si Si Si Si Si O O O O O Si Si O O O Si O O Si O Si Si O O Si O Si O O O O Si O O O O O Si O O Hf O O O O O O O O Hf Hf O Hf O O Hf O O O O O O O O O Hf Hf Hf Hf Hf Hf Hf O Hf O O O O O Hf Hf Hf Hf O O O Hf O O O Hf O O O Hf O O O O O Hf Hf O O O O Hf O Hf O O Y O O O O Be Be O O Be O Be O Y O Be Be", "tags": "00101001100001000111111100000101000011100011011011010110011001000110111021122122111211212121211222121211122111121121221122221122221212211212122111111111111111111", "positions_angstrom": [[4.132, 8.754, 5.917], [2.688, 8.373, 5.216], [10.211, 8.155, 12.549], [7.721, 10.191, 6.279], [3.773, 9.295, 12.34], [3.812, 10.216, 6.525], [1.936, 1.716, 6.036], [3.986, 3.815, 10.142], [10.102, 6.634, 11.735], [5.612, 3.394, 6.629], [0.353, 2.418, 8.126], [10.269, 0.332, 6.632], [8.254, 7.881, 8.453], [9.065, 2.939, 10.273], [8.756, 3.938, 7.888], [3.432, 5.638, 8.336], [9.342, 2.672, 8.719], [10.089, 7.944, 14.132], [7.151, 5.954, 12.642], [4.949, 1.015, 10.326], [0.907, 5.788, 11.274], [6.274, 5.451, 9.757], [7.625, 0.908, 11.133], [1.312, 6.057, 9.735], [0.407, 1.832, 6.587], [3.043, 1.366, 8.305], [9.001, 9.326, 8.436], [4.945, 4.82, 6.206], [0.233, 7.231, 5.537], [1.172, 8.719, 11.934], [9.237, 6.753, 5.976], [3.124, 7.849, 10.102], [8.638, 3.799, 6.261], [2.546, 6.866, 8.961], [3.883, 5.871, 6.781], [1.753, 7.31, 6.063], [7.811, 5.086, 13.924], [6.165, 1.645, 11.288], [5.713, 1.68, 12.814], [9.83, 2.774, 5.76], [2.514, 5.866, 5.885], [5.71, 3.415, 8.234], [0.507, 4.218, 11.504], [10.31, 3.51, 12.857], [7.04, 8.724, 6.059], [3.27, 3.867, 12.625], [0.82, 3.534, 14.054], [8.46, 1.379, 8.241], [5.488, 4.07, 9.7], [10.318, 0.679, 10.448], [4.424, 7.41, 6.805], [5.904, 7.103, 12.619], [5.634, 8.903, 5.255], [3.401, 5.492, 12.889], [9.15, 1.466, 11.182], [9.16, 6.843, 7.598], [8.917, 5.226, 5.548], [3.405, 1.096, 9.861], [8.149, 7.398, 9.964], [3.354, 1.25, 6.737], [6.888, 8.104, 7.581], [6.397, 8.251, 11.662], [7.098, 3.296, 5.964], [4.581, 2.198, 6.225], [8.854, 0.055, 7.391], [2.446, 10.263, 10.268], [6.431, 3.173, 10.759], [1.863, 7.658, 7.682], [3.356, 5.561, 14.481], [2.107, 6.193, 12.244], [2.656, 8.905, 11.285], [8.114, 7.74, 5.313], [9.164, 2.219, 22.64], [4.088, 10.13, 14.225], [0.371, 6.908, 17.313], [6.356, 2.216, 22.69], [9.165, 5.721, 22.637], [7.943, 9.125, 18.933], [1.426, 3.968, 20.878], [3.921, 9.217, 22.641], [5.654, 10.035, 15.454], [7.603, 3.456, 17.099], [4.382, 7.014, 15.625], [10.46, 10.966, 22.266], [4.665, 5.232, 16.711], [5.713, 3.66, 16.493], [3.916, 2.224, 22.636], [5.585, 7.567, 17.13], [7.793, 2.218, 21.167], [7.898, 2.137, 19.124], [3.957, 7.467, 20.681], [4.748, 2.73, 14.979], [9.171, 9.219, 22.64], [2.847, 0.61, 16.982], [2.819, 9.229, 18.945], [3.913, 5.721, 22.641], [6.354, 5.717, 22.691], [3.95, 3.974, 20.681], [6.766, 9.337, 16.989], [5.21, 7.468, 22.267], [9.338, 10.888, 18.519], [2.544, 5.719, 21.165], [9.044, 3.836, 18.58], [9.266, 7.575, 18.433], [4.134, 7.76, 18.642], [6.676, 3.968, 20.877], [10.462, 7.468, 22.262], [5.292, 9.585, 18.449], [7.748, 0.608, 17.184], [2.671, 2.119, 19.058], [5.462, 2.071, 17.758], [9.202, 3.967, 20.683], [1.827, 5.522, 17.395], [2.748, 2.996, 14.541], [7.792, 5.718, 21.166], [4.083, 0.714, 18.52], [9.204, 10.966, 20.683], [1.106, 5.718, 22.688], [6.731, 3.961, 14.382], [1.343, 2.172, 17.596], [1.105, 2.217, 22.694], [6.362, 9.219, 22.692], [6.679, 10.967, 20.874], [5.205, 3.968, 22.264], [4.653, 6.162, 12.142], [5.647, 7.49, 14.143], [6.68, 7.469, 20.88], [5.212, 10.966, 22.265], [1.429, 10.968, 20.878], [3.955, 10.965, 20.684], [-0.007, 9.19, 18.631], [9.205, 7.469, 20.68], [8.906, 4.346, 12.932], [2.548, 9.219, 21.167], [2.542, 2.218, 21.167], [9.008, 8.994, 11.933], [2.737, 5.872, 19.045], [1.432, 7.47, 20.872], [0.217, 0.61, 16.934], [10.456, 3.967, 22.267], [0.33, 4.193, 17.705], [7.797, 9.218, 21.168], [1.112, 9.216, 22.69], [2.753, 1.115, 14.094], [8.106, 5.258, 10.74], [2.931, 7.321, 17.041], [2.363, 1.999, 10.794], [10.342, 2.134, 18.914], [8.468, 8.161, 16.523], [7.112, 1.932, 17.801], [7.83, 8.41, 11.205], [3.15, 8.699, 15.055], [8.417, 6.01, 15.02], [3.081, 3.324, 11.199], [9.751, 2.003, 12.577], [5.815, 2.757, 13.892], [2.367, 3.572, 16.401], [1.503, 9.23, 17.017], [8.396, 5.737, 18.931], [9.062, 7.413, 15.232], [1.268, 0.822, 10.69]]}, "run_times": ["melt and quench of 2 cells with the learned potential PET-MAD, 64 runs (161 atoms): 2,073 to 7,025 s each on 4 vCPUs (AMD EPYC, Intel Xeon).", "r²SCAN relaxation, 128 runs (161 atoms): 112 to 794 s each on 16 vCPUs (AMD EPYC, Intel Xeon).", "HSE06 single point, 4 runs (161 atoms): 350 to 705 s each on 16 vCPUs (AMD EPYC, Intel Xeon)."]}